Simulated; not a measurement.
{"formula": "Pa2SBr2", "space_group": "R-3m", "property": "relaxed structure and formation energy", "method": {"name": "r²SCAN+rVV10", "program": "dft", "known_error": "On compounds of Pa to Cm in our tests, with or without rVV10, it missed over 50 measured formation enthalpies by 0.07 to 0.08 eV per atom and 147 volumes by 2.2% on average. Its competing phases and elements may have used any of our builds. Put on one zero, their energies agreed within 0.13 meV per atom in nine of ten, but about one magnetic run in fifty ended in another state."}, "notes": ["The values with spin–orbit coupling rest on a further run, with no atom moved and the spins started along c. All the others leave it out. With Pa to Cm we haven't tested the coupling's effect on the formation energy against measurement, and it can differ much between functionals and between programs.", "The hull is built from a list of measured and predicted phases of these elements, in the same method. Most of those were relaxed by a learned potential and then loosely by DFT, which in a few left the potential's cell as it was.", "In our tests the cohesive energies of Th to Cm missed by up to 1 eV per atom.", "Our list of phases has no other structure of this formula, so none was compared.", "Few compounds of Pa have been made, so a missing competing phase is likelier than usual.", "A partly filled 5f shell has several states in r²SCAN, and a calculation can end in one that is up to 0.1 eV per atom above the lowest, with another gap and another ranking of the magnetic orders. In our tests, r²SCAN's volumes for metals with moments on uranium, plutonium or americium ran from 6% too small to 15% too large.", "Protactinium has no stable isotope, so this crystal is radioactive.", "Without a U, r²SCAN+rVV10 can turn an insulating oxide or halide with moments into a metal.", "r²SCAN+rVV10 can give a metal moments that are too large, or that the real one lacks, and can choose the wrong order."], "caution": "Some of these results are doubtful; see the notes after them.", "values": {"formation_energy_eV_per_atom": -1.54, "energy_above_hull_meV_per_atom": 34, "cohesive_energy_eV_per_atom": 5.49, "band_gap_eV": 0.0, "states_at_fermi_level_per_eV_per_atom": null, "unenhanced_sommerfeld_coefficient_mJ_per_K2_per_mol_of_atoms": null, "density_g_per_cm3": 8.18, "volume_Å3_per_atom": 26.54, "magnetic_order": "antiferromagnetic", "kind_of_order_is_decided_in_this_method": true, "net_moment_μB_per_formula_unit": 0.0, "formation_energy_with_spin_orbit_eV_per_atom": -1.536, "band_gap_with_spin_orbit_eV": 0.0, "states_at_fermi_level_with_spin_orbit_per_eV_per_atom": null, "dimensions_of_bonding": 2, "is_polar": false, "nearest_neighbours_Å": {"Pa–S": 2.7, "Pa–Br": 2.99}, "neighbours": {"Pa": "3 S at 2.70 Å and 3 Br at 2.99 Å [PaS₃Br₃ octahedron, angles 83 to 94°]", "S": "6 Pa at 2.70 Å", "Br": "3 Pa at 2.99 Å"}, "shortest_distances_of_other_pairs_Å": {"Pa–Pa": 3.67}, "lowest_mixture_of_other_formulas": [{"formula": "PaBr3", "space_group": "Cmcm", "share_of_atoms": 0.533, "formation_energy_eV_per_atom": -1.637, "structure_is_by_analogy": true}, {"formula": "PaS", "space_group": "Fm-3m", "share_of_atoms": 0.4, "formation_energy_eV_per_atom": -1.753, "structure_is_by_analogy": true}, {"formula": "Pa", "share_of_atoms": 0.067}], "energy_above_that_mixture_meV_per_atom": 34}, "structure": {"cell": {"a": 3.95, "c": 29.469}, "sites": [["Pa", "6c", 0, 0, 0.3821], ["S", "3a", 0, 0, 0], ["Br", "6c", 0, 0, 0.2189]], "relaxed_in": "r²SCAN+rVV10", "before_relaxation": {"source": "a calculated one from the Alexandria database", "space_group": "R-3m", "cell": {"a": 4.01, "c": 31.379}, "sites": [["Pa", "6c", 0, 0, 0.3761], ["S", "3a", 0, 0, 0], ["Br", "6c", 0, 0, 0.2296]]}}, "notes_on_the_results": {"notes": ["DFT reaches this structure both by itself and after a learned potential has taken the relaxation's first steps. No distortion of lower symmetry was looked for, except any that an order of spins or orbitals brings, so the crystal may be unstable against one.", "Through its 3 S and 3 Br, Pa shares edges with 9 Pa, and corners with 3 Pa (Pa–S–Pa 180°).", "The strongest bonds, judged by their lengths, form layers, and the shortest contact between those is Br–Br at 3.83 Å.", "The formation energy is relative to tetragonal Pa, orthorhombic S₈ and solid Br₂.", "The moments on protactinium are the spins alone, without the orbital moment, which opposes the spin and is usually as large or larger. The real moments on protactinium, and their order, may be quite different, and in many such metals they vanish.", "It has no gap, as the valence and conduction bands overlap, by at least 0.08 eV. DFT can miss strong correlation in the 5f bands of protactinium, so the real states at the Fermi level may be quite different.", "With spin–orbit coupling it has no gap, as the valence and conduction bands overlap by at least 0.20 eV. Without it there is none, as they overlap by at least 0.08 eV. The two overlaps come from different k-points, so a change in them needn't all be the coupling's.", "No value is given for the states at the Fermi level or the Sommerfeld coefficient, since the states vary too steeply with energy there for an average to describe them."]}, "run_times": {"relaxation_and_ground_state": ["The learned potential PET-MAD, first guess at the structure, which DFT may not use (5 atoms): 12 s on 4 vCPUs (Intel Xeon).", "r²SCAN+rVV10 single point, 25 runs (5 atoms): from 9 s (338 k-points, light settings) to 37 s (338 k-points, spin-polarised, light settings) on 4 vCPUs (Intel Xeon), summing to 7.7 min.", "r²SCAN+rVV10 single point, 19 runs (spin-polarised, light settings): from 3 s (10 atoms, 169 k-points) to 45 s (20 atoms, 128 k-points) on 16 vCPUs, summing to 4.5 min.", "r²SCAN+rVV10 relaxation, 15 runs: from 5 s (5 atoms, 392 k-points, spin-polarised, 2 steps) to 39 s (5 atoms, 392 k-points, spin-polarised, 8 steps) on 16 vCPUs, summing to 4.5 min.", "r²SCAN+rVV10 relaxation, 2 runs (5 atoms, 5 steps): 9 s (121 k-points) and 13 s (98 k-points) on 4 vCPUs (Intel Xeon).", "r²SCAN+rVV10 single point, 2 runs (10 atoms, 169 k-points, spin-polarised, light settings): 31 to 40 s each on 16 vCPUs (Intel Xeon).", "r²SCAN+rVV10 single point with band energies, 3 runs (5 atoms, 784 k-points, spin-polarised): from 7 s (bands at 11 k-points) to 65 s (bands at 596 k-points) on 16 vCPUs, summing to 1.7 min.", "r²SCAN+rVV10 single point with density of states (5 atoms, 169 k-points, 1,352-point k-mesh for the density of states, spin-polarised): 16 s on 16 vCPUs (Intel Xeon).", "r²SCAN+rVV10+SOC single point with density of states (5 atoms, 169 k-points, 1,352-point k-mesh for the density of states): 27 s on 16 vCPUs (Intel Xeon).", "r²SCAN+rVV10+SOC single point with band energies (5 atoms, 169 k-points, bands at 10 k-points): 15 s on 16 vCPUs (Intel Xeon).", "Together these used 4.0 vCPU-hours."]}}